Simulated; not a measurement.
{"series": "on β-Si₃N₄(0001) with 6.0 NH₂ and 6.0 NH per nm²: first GaMe₃ binds at N–H and loses Me as CH₄; then NH₃ replaces the grafted group's Me with NH₂, releasing CH₄ (twice); and in this step MCl₃ binds at the grafted group's N–H and loses Cl as HCl", "what_changes": "the central atom M", "about": "These values are gathered from the members' own records, and the series may have further members that aren't given here. A pair of members is compared in the methods that have both. The methods disagree on it if two put it in opposite orders, each by more than any stated margin, and it's otherwise too close to tell if one is within that margin. Signs are counted likewise. A percentage is null where the mean size is within the margin. Agreement between methods doesn't show that they're right.", "quantities": [{"quantity": "the barrier from the lowest earlier minimum on the surface to the saddle, in eV", "methods_and_checks": [{"for": ["Al (monomer)"], "about": "Plane-wave PAW DFT on slabs in VASP 6.6.1, with no zero-point terms. A learned potential proposed the structures, r²SCAN+rVV10 converged them, and any other method is a single point on those. This sort of step missed our check against measurements. Against 4 measured apparent activation energies, of silanes with silica's OH and of water with Al–CH₃, with zero-point terms added, r²SCAN+rVV10 was off by 0.27 eV on average (31% of their mean size), and too low in 2. On the same structures the error was 0.26 eV (30%) in HSE06-D3(BJ), 0.28 eV (33%) in rev-vdW-DF2, 0.48 eV (56%) in RPBE. Of 5 differences over 0.3 eV between those cases, r²SCAN+rVV10 had the right sign in 3, and was off by 0.45 eV (55%) on average. One reference was measured in supercritical CO₂, and one is our slope through two measured rates. No barrier of a metal precursor, or on a nitride, was checked. As a rough test of energies, one molecule's ligand exchanges in r²SCAN+rVV10 released this share of a whole cycle's measured heat, which includes the film's condensation: 72% for Al₂O₃. These checks, and any counts of repeated searches, are from calculations in our DFT code, another code. On our DFT code's structures for 81 cases, VASP's barriers and energies differed from that code's by a mean 0.016 eV in r²SCAN+rVV10 (1.4% of their mean size), by 0.009 eV or less in HSE06-D3(BJ) and RPBE (under 1%), and by 0.031 eV in rev-vdW-DF2 (3%). In the 38 quickest of 64 cases that were repeated whole, r²SCAN+rVV10's values differed by a median 0.013 eV (1%). But three of those searches ended with another path or site, and had values up to fourfold, or 1.5 eV, apart. RPBE has no dispersion term, so can put a state that dispersion binds, as it does a large adsorbed molecule, far too high. The methods' agreement is therefore also counted without it."}, {"for": ["B"], "about": "Plane-wave PAW DFT on slabs in VASP 6.6.1, with no zero-point terms. A learned potential proposed the structures, r²SCAN+rVV10 converged them, and any other method is a single point on those. This sort of step missed our check against measurements. Against 4 measured apparent activation energies, of silanes with silica's OH and of water with Al–CH₃, with zero-point terms added, r²SCAN+rVV10 was off by 0.27 eV on average (31% of their mean size), and too low in 2. On the same structures the error was 0.26 eV (30%) in HSE06-D3(BJ), 0.28 eV (33%) in rev-vdW-DF2, 0.48 eV (56%) in RPBE. Of 5 differences over 0.3 eV between those cases, r²SCAN+rVV10 had the right sign in 3, and was off by 0.45 eV (55%) on average. One reference was measured in supercritical CO₂, and one is our slope through two measured rates. No barrier of a metal precursor, or on a nitride, was checked. As a rough test of energies, one molecule's ligand exchanges in r²SCAN+rVV10 released this share of a whole cycle's measured heat, which includes the film's condensation: 72% for Al₂O₃. These checks, and any counts of repeated searches, are from calculations in our DFT code, another code. On our DFT code's structures for 81 cases, VASP's barriers and energies differed from that code's by a mean 0.016 eV in r²SCAN+rVV10 (1.4% of their mean size), by 0.009 eV or less in HSE06-D3(BJ) and RPBE (under 1%), and by 0.031 eV in rev-vdW-DF2 (3%). In the 38 quickest of 64 cases that were repeated whole, r²SCAN+rVV10's values differed by a median 0.013 eV (1%). But three of those searches ended with another path or site, and had values up to fourfold, or 1.5 eV, apart. RPBE has no dispersion term, so can put a state that dispersion binds, as it does a large adsorbed molecule, far too high. The methods' agreement is therefore also counted without it. A value “on a cluster” is a hybrid's on the slab, corrected to the named method on a cluster that is cut from it, and so isn't independent of that hybrid's."}], "members": [{"member": "Al (monomer)", "note": "Its own record lists a doubt. Its largest rise ends at a product far above its lowest. In such a lowest product the bridging N usually keeps both its H atoms, and the graft can gain a further bond to the surface, which the value includes.", "r²SCAN+rVV10": 0.6, "HSE06-D3(BJ)": 0.68, "rev-vdW-DF2": 0.53, "RPBE": 0.07}, {"member": "B", "r²SCAN+rVV10": 0.89, "HSE06-D3(BJ)": 0.97, "rev-vdW-DF2": 0.87, "RPBE": 0.9, "ωB97M-V on a cluster": 0.93}], "agreement": {"margin": 0.03, "all methods but RPBE and ωB97M-V on a cluster": {"on_each_member's_sign": {"agree": 2, "disagree": 0}, "on_each_pair's_order": {"agree": 1, "disagree": 0}}, "all methods": {"on_each_member's_sign": {"agree": 2, "disagree": 0}, "on_each_pair's_order": {"agree": 1, "disagree": 0}}, "HSE06-D3(BJ) against r²SCAN+rVV10": {"on_each_member's_sign": {"agree": 2, "disagree": 0}, "on_each_pair's_order": {"agree": 1, "disagree": 0}, "mean_difference": 0.08, "mean_absolute_difference_as_percent_of_the_mean_size": 10.7, "mean_absolute_difference_in_changes_between_members_as_percent_of_their_mean_size": 0.0}, "rev-vdW-DF2 against r²SCAN+rVV10": {"on_each_member's_sign": {"agree": 2, "disagree": 0}, "on_each_pair's_order": {"agree": 1, "disagree": 0}, "mean_difference": -0.045, "mean_absolute_difference_as_percent_of_the_mean_size": 6.0, "mean_absolute_difference_in_changes_between_members_as_percent_of_their_mean_size": 17.2}, "RPBE against r²SCAN+rVV10": {"on_each_member's_sign": {"agree": 2, "disagree": 0}, "on_each_pair's_order": {"agree": 1, "disagree": 0}, "mean_difference": -0.26, "mean_absolute_difference_as_percent_of_the_mean_size": 36.2, "mean_absolute_difference_in_changes_between_members_as_percent_of_their_mean_size": 186.2}}}, {"quantity": "the largest rise on the whole way from the reactants to the products, any desorption included, in eV", "methods_and_checks": [{"for": ["Al (monomer)"], "about": "Plane-wave PAW DFT on slabs in VASP 6.6.1, with no zero-point terms. A learned potential proposed the structures, r²SCAN+rVV10 converged them, and any other method is a single point on those. This sort of step missed our check against measurements. Against 4 measured apparent activation energies, of silanes with silica's OH and of water with Al–CH₃, with zero-point terms added, r²SCAN+rVV10 was off by 0.27 eV on average (31% of their mean size), and too low in 2. On the same structures the error was 0.26 eV (30%) in HSE06-D3(BJ), 0.28 eV (33%) in rev-vdW-DF2, 0.48 eV (56%) in RPBE. Of 5 differences over 0.3 eV between those cases, r²SCAN+rVV10 had the right sign in 3, and was off by 0.45 eV (55%) on average. One reference was measured in supercritical CO₂, and one is our slope through two measured rates. No barrier of a metal precursor, or on a nitride, was checked. As a rough test of energies, one molecule's ligand exchanges in r²SCAN+rVV10 released this share of a whole cycle's measured heat, which includes the film's condensation: 72% for Al₂O₃. These checks, and any counts of repeated searches, are from calculations in our DFT code, another code. On our DFT code's structures for 81 cases, VASP's barriers and energies differed from that code's by a mean 0.016 eV in r²SCAN+rVV10 (1.4% of their mean size), by 0.009 eV or less in HSE06-D3(BJ) and RPBE (under 1%), and by 0.031 eV in rev-vdW-DF2 (3%). In the 38 quickest of 64 cases that were repeated whole, r²SCAN+rVV10's values differed by a median 0.013 eV (1%). But three of those searches ended with another path or site, and had values up to fourfold, or 1.5 eV, apart. RPBE has no dispersion term, so can put a state that dispersion binds, as it does a large adsorbed molecule, far too high. The methods' agreement is therefore also counted without it."}, {"for": ["B"], "about": "Plane-wave PAW DFT on slabs in VASP 6.6.1, with no zero-point terms. A learned potential proposed the structures, r²SCAN+rVV10 converged them, and any other method is a single point on those. This sort of step missed our check against measurements. Against 4 measured apparent activation energies, of silanes with silica's OH and of water with Al–CH₃, with zero-point terms added, r²SCAN+rVV10 was off by 0.27 eV on average (31% of their mean size), and too low in 2. On the same structures the error was 0.26 eV (30%) in HSE06-D3(BJ), 0.28 eV (33%) in rev-vdW-DF2, 0.48 eV (56%) in RPBE. Of 5 differences over 0.3 eV between those cases, r²SCAN+rVV10 had the right sign in 3, and was off by 0.45 eV (55%) on average. One reference was measured in supercritical CO₂, and one is our slope through two measured rates. No barrier of a metal precursor, or on a nitride, was checked. As a rough test of energies, one molecule's ligand exchanges in r²SCAN+rVV10 released this share of a whole cycle's measured heat, which includes the film's condensation: 72% for Al₂O₃. These checks, and any counts of repeated searches, are from calculations in our DFT code, another code. On our DFT code's structures for 81 cases, VASP's barriers and energies differed from that code's by a mean 0.016 eV in r²SCAN+rVV10 (1.4% of their mean size), by 0.009 eV or less in HSE06-D3(BJ) and RPBE (under 1%), and by 0.031 eV in rev-vdW-DF2 (3%). In the 38 quickest of 64 cases that were repeated whole, r²SCAN+rVV10's values differed by a median 0.013 eV (1%). But three of those searches ended with another path or site, and had values up to fourfold, or 1.5 eV, apart. RPBE has no dispersion term, so can put a state that dispersion binds, as it does a large adsorbed molecule, far too high. The methods' agreement is therefore also counted without it. A value “on a cluster” is a hybrid's on the slab, corrected to the named method on a cluster that is cut from it, and so isn't independent of that hybrid's."}], "members": [{"member": "Al (monomer)", "note": "Its own record lists a doubt. Its largest rise ends at a product far above its lowest. In such a lowest product the bridging N usually keeps both its H atoms, and the graft can gain a further bond to the surface, which the value includes.", "r²SCAN+rVV10": 2.16, "HSE06-D3(BJ)": 2.17, "rev-vdW-DF2": 1.92, "RPBE": 1.45}, {"member": "B", "r²SCAN+rVV10": 1.51, "HSE06-D3(BJ)": 1.58, "rev-vdW-DF2": 1.43, "RPBE": 0.9, "ωB97M-V on a cluster": 1.49}], "agreement": {"margin": 0.03, "all methods but RPBE and ωB97M-V on a cluster": {"on_each_member's_sign": {"agree": 2, "disagree": 0}, "on_each_pair's_order": {"agree": 1, "disagree": 0}}, "all methods": {"on_each_member's_sign": {"agree": 2, "disagree": 0}, "on_each_pair's_order": {"agree": 1, "disagree": 0}}, "HSE06-D3(BJ) against r²SCAN+rVV10": {"on_each_member's_sign": {"agree": 2, "disagree": 0}, "on_each_pair's_order": {"agree": 1, "disagree": 0}, "mean_difference": 0.04, "mean_absolute_difference_as_percent_of_the_mean_size": 2.2, "mean_absolute_difference_in_changes_between_members_as_percent_of_their_mean_size": 9.2}, "rev-vdW-DF2 against r²SCAN+rVV10": {"on_each_member's_sign": {"agree": 2, "disagree": 0}, "on_each_pair's_order": {"agree": 1, "disagree": 0}, "mean_difference": -0.16, "mean_absolute_difference_as_percent_of_the_mean_size": 8.7, "mean_absolute_difference_in_changes_between_members_as_percent_of_their_mean_size": 24.6}, "RPBE against r²SCAN+rVV10": {"on_each_member's_sign": {"agree": 2, "disagree": 0}, "on_each_pair's_order": {"agree": 1, "disagree": 0}, "mean_difference": -0.66, "mean_absolute_difference_as_percent_of_the_mean_size": 36.0, "mean_absolute_difference_in_changes_between_members_as_percent_of_their_mean_size": 15.4}}}, {"quantity": "the saddle's energy from the gas, in eV", "methods_and_checks": [{"for": ["Al (monomer)"], "about": "Plane-wave PAW DFT on slabs in VASP 6.6.1, with no zero-point terms. A learned potential proposed the structures, r²SCAN+rVV10 converged them, and any other method is a single point on those. This sort of step missed our check against measurements. Against 4 measured apparent activation energies, of silanes with silica's OH and of water with Al–CH₃, with zero-point terms added, r²SCAN+rVV10 was off by 0.27 eV on average (31% of their mean size), and too low in 2. On the same structures the error was 0.26 eV (30%) in HSE06-D3(BJ), 0.28 eV (33%) in rev-vdW-DF2, 0.48 eV (56%) in RPBE. Of 5 differences over 0.3 eV between those cases, r²SCAN+rVV10 had the right sign in 3, and was off by 0.45 eV (55%) on average. One reference was measured in supercritical CO₂, and one is our slope through two measured rates. No barrier of a metal precursor, or on a nitride, was checked. As a rough test of energies, one molecule's ligand exchanges in r²SCAN+rVV10 released this share of a whole cycle's measured heat, which includes the film's condensation: 72% for Al₂O₃. These checks, and any counts of repeated searches, are from calculations in our DFT code, another code. On our DFT code's structures for 81 cases, VASP's barriers and energies differed from that code's by a mean 0.016 eV in r²SCAN+rVV10 (1.4% of their mean size), by 0.009 eV or less in HSE06-D3(BJ) and RPBE (under 1%), and by 0.031 eV in rev-vdW-DF2 (3%). In the 38 quickest of 64 cases that were repeated whole, r²SCAN+rVV10's values differed by a median 0.013 eV (1%). But three of those searches ended with another path or site, and had values up to fourfold, or 1.5 eV, apart. RPBE has no dispersion term, so can put a state that dispersion binds, as it does a large adsorbed molecule, far too high. The methods' agreement is therefore also counted without it."}, {"for": ["B"], "about": "Plane-wave PAW DFT on slabs in VASP 6.6.1, with no zero-point terms. A learned potential proposed the structures, r²SCAN+rVV10 converged them, and any other method is a single point on those. This sort of step missed our check against measurements. Against 4 measured apparent activation energies, of silanes with silica's OH and of water with Al–CH₃, with zero-point terms added, r²SCAN+rVV10 was off by 0.27 eV on average (31% of their mean size), and too low in 2. On the same structures the error was 0.26 eV (30%) in HSE06-D3(BJ), 0.28 eV (33%) in rev-vdW-DF2, 0.48 eV (56%) in RPBE. Of 5 differences over 0.3 eV between those cases, r²SCAN+rVV10 had the right sign in 3, and was off by 0.45 eV (55%) on average. One reference was measured in supercritical CO₂, and one is our slope through two measured rates. No barrier of a metal precursor, or on a nitride, was checked. As a rough test of energies, one molecule's ligand exchanges in r²SCAN+rVV10 released this share of a whole cycle's measured heat, which includes the film's condensation: 72% for Al₂O₃. These checks, and any counts of repeated searches, are from calculations in our DFT code, another code. On our DFT code's structures for 81 cases, VASP's barriers and energies differed from that code's by a mean 0.016 eV in r²SCAN+rVV10 (1.4% of their mean size), by 0.009 eV or less in HSE06-D3(BJ) and RPBE (under 1%), and by 0.031 eV in rev-vdW-DF2 (3%). In the 38 quickest of 64 cases that were repeated whole, r²SCAN+rVV10's values differed by a median 0.013 eV (1%). But three of those searches ended with another path or site, and had values up to fourfold, or 1.5 eV, apart. RPBE has no dispersion term, so can put a state that dispersion binds, as it does a large adsorbed molecule, far too high. The methods' agreement is therefore also counted without it. A value “on a cluster” is a hybrid's on the slab, corrected to the named method on a cluster that is cut from it, and so isn't independent of that hybrid's."}], "members": [{"member": "Al (monomer)", "note": "Its own record lists a doubt. Its largest rise ends at a product far above its lowest. In such a lowest product the bridging N usually keeps both its H atoms, and the graft can gain a further bond to the surface, which the value includes.", "r²SCAN+rVV10": -2.26, "HSE06-D3(BJ)": -2.29, "rev-vdW-DF2": -2.07, "RPBE": -1.36}, {"member": "B", "r²SCAN+rVV10": -1.33, "HSE06-D3(BJ)": -1.36, "rev-vdW-DF2": -1.23, "RPBE": -0.37, "ωB97M-V on a cluster": -1.35}], "agreement": {"margin": 0.03, "all methods but RPBE and ωB97M-V on a cluster": {"on_each_member's_sign": {"agree": 2, "disagree": 0}, "on_each_pair's_order": {"agree": 1, "disagree": 0}}, "all methods": {"on_each_member's_sign": {"agree": 2, "disagree": 0}, "on_each_pair's_order": {"agree": 1, "disagree": 0}}, "HSE06-D3(BJ) against r²SCAN+rVV10": {"on_each_member's_sign": {"agree": 2, "disagree": 0}, "on_each_pair's_order": {"agree": 1, "disagree": 0}, "mean_difference": -0.03, "mean_absolute_difference_as_percent_of_the_mean_size": 1.7, "mean_absolute_difference_in_changes_between_members_as_percent_of_their_mean_size": 0.0}, "rev-vdW-DF2 against r²SCAN+rVV10": {"on_each_member's_sign": {"agree": 2, "disagree": 0}, "on_each_pair's_order": {"agree": 1, "disagree": 0}, "mean_difference": 0.145, "mean_absolute_difference_as_percent_of_the_mean_size": 8.1, "mean_absolute_difference_in_changes_between_members_as_percent_of_their_mean_size": 9.7}, "RPBE against r²SCAN+rVV10": {"on_each_member's_sign": {"agree": 2, "disagree": 0}, "on_each_pair's_order": {"agree": 1, "disagree": 0}, "mean_difference": 0.93, "mean_absolute_difference_as_percent_of_the_mean_size": 51.8, "mean_absolute_difference_in_changes_between_members_as_percent_of_their_mean_size": 6.5}}}, {"quantity": "the adsorption energy, in eV", "methods_and_checks": [{"for": ["Al (monomer)"], "about": "Plane-wave PAW DFT on slabs in VASP 6.6.1, with no zero-point terms. A learned potential proposed the structures, r²SCAN+rVV10 converged them, and any other method is a single point on those. This sort of step missed our check against measurements. Against 4 measured apparent activation energies, of silanes with silica's OH and of water with Al–CH₃, with zero-point terms added, r²SCAN+rVV10 was off by 0.27 eV on average (31% of their mean size), and too low in 2. On the same structures the error was 0.26 eV (30%) in HSE06-D3(BJ), 0.28 eV (33%) in rev-vdW-DF2, 0.48 eV (56%) in RPBE. Of 5 differences over 0.3 eV between those cases, r²SCAN+rVV10 had the right sign in 3, and was off by 0.45 eV (55%) on average. One reference was measured in supercritical CO₂, and one is our slope through two measured rates. No barrier of a metal precursor, or on a nitride, was checked. As a rough test of energies, one molecule's ligand exchanges in r²SCAN+rVV10 released this share of a whole cycle's measured heat, which includes the film's condensation: 72% for Al₂O₃. These checks, and any counts of repeated searches, are from calculations in our DFT code, another code. On our DFT code's structures for 81 cases, VASP's barriers and energies differed from that code's by a mean 0.016 eV in r²SCAN+rVV10 (1.4% of their mean size), by 0.009 eV or less in HSE06-D3(BJ) and RPBE (under 1%), and by 0.031 eV in rev-vdW-DF2 (3%). In the 38 quickest of 64 cases that were repeated whole, r²SCAN+rVV10's values differed by a median 0.013 eV (1%). But three of those searches ended with another path or site, and had values up to fourfold, or 1.5 eV, apart. RPBE has no dispersion term, so can put a state that dispersion binds, as it does a large adsorbed molecule, far too high. The methods' agreement is therefore also counted without it."}, {"for": ["B"], "about": "Plane-wave PAW DFT on slabs in VASP 6.6.1, with no zero-point terms. A learned potential proposed the structures, r²SCAN+rVV10 converged them, and any other method is a single point on those. This sort of step missed our check against measurements. Against 4 measured apparent activation energies, of silanes with silica's OH and of water with Al–CH₃, with zero-point terms added, r²SCAN+rVV10 was off by 0.27 eV on average (31% of their mean size), and too low in 2. On the same structures the error was 0.26 eV (30%) in HSE06-D3(BJ), 0.28 eV (33%) in rev-vdW-DF2, 0.48 eV (56%) in RPBE. Of 5 differences over 0.3 eV between those cases, r²SCAN+rVV10 had the right sign in 3, and was off by 0.45 eV (55%) on average. One reference was measured in supercritical CO₂, and one is our slope through two measured rates. No barrier of a metal precursor, or on a nitride, was checked. As a rough test of energies, one molecule's ligand exchanges in r²SCAN+rVV10 released this share of a whole cycle's measured heat, which includes the film's condensation: 72% for Al₂O₃. These checks, and any counts of repeated searches, are from calculations in our DFT code, another code. On our DFT code's structures for 81 cases, VASP's barriers and energies differed from that code's by a mean 0.016 eV in r²SCAN+rVV10 (1.4% of their mean size), by 0.009 eV or less in HSE06-D3(BJ) and RPBE (under 1%), and by 0.031 eV in rev-vdW-DF2 (3%). In the 38 quickest of 64 cases that were repeated whole, r²SCAN+rVV10's values differed by a median 0.013 eV (1%). But three of those searches ended with another path or site, and had values up to fourfold, or 1.5 eV, apart. RPBE has no dispersion term, so can put a state that dispersion binds, as it does a large adsorbed molecule, far too high. The methods' agreement is therefore also counted without it. A value “on a cluster” is a hybrid's on the slab, corrected to the named method on a cluster that is cut from it, and so isn't independent of that hybrid's."}], "members": [{"member": "Al (monomer)", "note": "Its own record lists a doubt. Its largest rise ends at a product far above its lowest. In such a lowest product the bridging N usually keeps both its H atoms, and the graft can gain a further bond to the surface, which the value includes.", "r²SCAN+rVV10": -2.86, "HSE06-D3(BJ)": -2.97, "rev-vdW-DF2": -2.6, "RPBE": -1.43}, {"member": "B", "r²SCAN+rVV10": -2.22, "HSE06-D3(BJ)": -2.33, "rev-vdW-DF2": -2.1, "RPBE": -1.27, "ωB97M-V on a cluster": -2.28}], "agreement": {"margin": 0.03, "all methods but RPBE and ωB97M-V on a cluster": {"on_each_member's_sign": {"agree": 2, "disagree": 0}, "on_each_pair's_order": {"agree": 1, "disagree": 0}}, "all methods": {"on_each_member's_sign": {"agree": 2, "disagree": 0}, "on_each_pair's_order": {"agree": 1, "disagree": 0}}, "HSE06-D3(BJ) against r²SCAN+rVV10": {"on_each_member's_sign": {"agree": 2, "disagree": 0}, "on_each_pair's_order": {"agree": 1, "disagree": 0}, "mean_difference": -0.11, "mean_absolute_difference_as_percent_of_the_mean_size": 4.3, "mean_absolute_difference_in_changes_between_members_as_percent_of_their_mean_size": 0.0}, "rev-vdW-DF2 against r²SCAN+rVV10": {"on_each_member's_sign": {"agree": 2, "disagree": 0}, "on_each_pair's_order": {"agree": 1, "disagree": 0}, "mean_difference": 0.19, "mean_absolute_difference_as_percent_of_the_mean_size": 7.5, "mean_absolute_difference_in_changes_between_members_as_percent_of_their_mean_size": 21.9}, "RPBE against r²SCAN+rVV10": {"on_each_member's_sign": {"agree": 2, "disagree": 0}, "on_each_pair's_order": {"agree": 1, "disagree": 0}, "mean_difference": 1.19, "mean_absolute_difference_as_percent_of_the_mean_size": 46.9, "mean_absolute_difference_in_changes_between_members_as_percent_of_their_mean_size": 75.0}}}, {"quantity": "the reaction energy, in eV", "methods_and_checks": [{"for": ["Al (monomer)"], "about": "Plane-wave PAW DFT on slabs in VASP 6.6.1, with no zero-point terms. A learned potential proposed the structures, r²SCAN+rVV10 converged them, and any other method is a single point on those. This sort of step missed our check against measurements. Against 4 measured apparent activation energies, of silanes with silica's OH and of water with Al–CH₃, with zero-point terms added, r²SCAN+rVV10 was off by 0.27 eV on average (31% of their mean size), and too low in 2. On the same structures the error was 0.26 eV (30%) in HSE06-D3(BJ), 0.28 eV (33%) in rev-vdW-DF2, 0.48 eV (56%) in RPBE. Of 5 differences over 0.3 eV between those cases, r²SCAN+rVV10 had the right sign in 3, and was off by 0.45 eV (55%) on average. One reference was measured in supercritical CO₂, and one is our slope through two measured rates. No barrier of a metal precursor, or on a nitride, was checked. As a rough test of energies, one molecule's ligand exchanges in r²SCAN+rVV10 released this share of a whole cycle's measured heat, which includes the film's condensation: 72% for Al₂O₃. These checks, and any counts of repeated searches, are from calculations in our DFT code, another code. On our DFT code's structures for 81 cases, VASP's barriers and energies differed from that code's by a mean 0.016 eV in r²SCAN+rVV10 (1.4% of their mean size), by 0.009 eV or less in HSE06-D3(BJ) and RPBE (under 1%), and by 0.031 eV in rev-vdW-DF2 (3%). In the 38 quickest of 64 cases that were repeated whole, r²SCAN+rVV10's values differed by a median 0.013 eV (1%). But three of those searches ended with another path or site, and had values up to fourfold, or 1.5 eV, apart. RPBE has no dispersion term, so can put a state that dispersion binds, as it does a large adsorbed molecule, far too high. The methods' agreement is therefore also counted without it."}, {"for": ["B"], "about": "Plane-wave PAW DFT on slabs in VASP 6.6.1, with no zero-point terms. A learned potential proposed the structures, r²SCAN+rVV10 converged them, and any other method is a single point on those. This sort of step missed our check against measurements. Against 4 measured apparent activation energies, of silanes with silica's OH and of water with Al–CH₃, with zero-point terms added, r²SCAN+rVV10 was off by 0.27 eV on average (31% of their mean size), and too low in 2. On the same structures the error was 0.26 eV (30%) in HSE06-D3(BJ), 0.28 eV (33%) in rev-vdW-DF2, 0.48 eV (56%) in RPBE. Of 5 differences over 0.3 eV between those cases, r²SCAN+rVV10 had the right sign in 3, and was off by 0.45 eV (55%) on average. One reference was measured in supercritical CO₂, and one is our slope through two measured rates. No barrier of a metal precursor, or on a nitride, was checked. As a rough test of energies, one molecule's ligand exchanges in r²SCAN+rVV10 released this share of a whole cycle's measured heat, which includes the film's condensation: 72% for Al₂O₃. These checks, and any counts of repeated searches, are from calculations in our DFT code, another code. On our DFT code's structures for 81 cases, VASP's barriers and energies differed from that code's by a mean 0.016 eV in r²SCAN+rVV10 (1.4% of their mean size), by 0.009 eV or less in HSE06-D3(BJ) and RPBE (under 1%), and by 0.031 eV in rev-vdW-DF2 (3%). In the 38 quickest of 64 cases that were repeated whole, r²SCAN+rVV10's values differed by a median 0.013 eV (1%). But three of those searches ended with another path or site, and had values up to fourfold, or 1.5 eV, apart. RPBE has no dispersion term, so can put a state that dispersion binds, as it does a large adsorbed molecule, far too high. The methods' agreement is therefore also counted without it. A value “on a cluster” is a hybrid's on the slab, corrected to the named method on a cluster that is cut from it, and so isn't independent of that hybrid's."}], "members": [{"member": "Al (monomer)", "note": "Its own record lists a doubt. Its largest rise ends at a product far above its lowest. In such a lowest product the bridging N usually keeps both its H atoms, and the graft can gain a further bond to the surface, which the value includes.", "r²SCAN+rVV10": -1.5, "HSE06-D3(BJ)": -1.61, "rev-vdW-DF2": -1.38, "RPBE": -1.11}, {"member": "B", "r²SCAN+rVV10": -0.93, "HSE06-D3(BJ)": -0.96, "rev-vdW-DF2": -0.88, "RPBE": -0.65}], "agreement": {"margin": 0.03, "all methods but RPBE": {"on_each_member's_sign": {"agree": 2, "disagree": 0}, "on_each_pair's_order": {"agree": 1, "disagree": 0}}, "all methods": {"on_each_member's_sign": {"agree": 2, "disagree": 0}, "on_each_pair's_order": {"agree": 1, "disagree": 0}}, "HSE06-D3(BJ) against r²SCAN+rVV10": {"on_each_member's_sign": {"agree": 2, "disagree": 0}, "on_each_pair's_order": {"agree": 1, "disagree": 0}, "mean_difference": -0.07, "mean_absolute_difference_as_percent_of_the_mean_size": 5.8, "mean_absolute_difference_in_changes_between_members_as_percent_of_their_mean_size": 14.0}, "rev-vdW-DF2 against r²SCAN+rVV10": {"on_each_member's_sign": {"agree": 2, "disagree": 0}, "on_each_pair's_order": {"agree": 1, "disagree": 0}, "mean_difference": 0.085, "mean_absolute_difference_as_percent_of_the_mean_size": 7.0, "mean_absolute_difference_in_changes_between_members_as_percent_of_their_mean_size": 12.3}, "RPBE against r²SCAN+rVV10": {"on_each_member's_sign": {"agree": 2, "disagree": 0}, "on_each_pair's_order": {"agree": 1, "disagree": 0}, "mean_difference": 0.335, "mean_absolute_difference_as_percent_of_the_mean_size": 27.6, "mean_absolute_difference_in_changes_between_members_as_percent_of_their_mean_size": 19.3}}}]}